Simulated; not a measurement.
{"material": "GaN with La on 8.33% of the cation sites, as a (0001) film at -2% biaxial strain", "wanted": "its permittivity, stiffness and piezoelectric constants", "series": ["GaN with 4 X on cation sites, in a cell of 48 formula units, as a film at -2% strain: the element X changes", "Wurtzites with 4 La on cation sites, in a cell of 48 formula units, as a film at -2% strain: the host changes", "GaN with 4 La on cation sites, in a cell of 48 formula units, as a film: the strain changes", "GaN with n La on cation sites, in a cell of 48 formula units, as a film at -2% strain: the number n changes"], "method": "Plane-wave PAW DFT in our DFT code, at 0 K, in a neutral periodic cell of 48 formula units, Ga44La4N48, with a smooth cutoff centred at 570 eV (510 in HSE06). Structures were searched with the learned potential PET-MAD, and relaxed on the forces of r²SCAN+rVV10. The cations are in one fixed quasi-random arrangement. The film is a bulk cell with no surfaces, whose plane is held at this strain from the same composition's stress-free wurtzite phase (positive is tensile). Its height is free. Values in r²SCAN, PBEsol and LDA are each relaxed again in that functional, on its own lattice. Gaps are between the last filled and the first empty level on four k-points that include Γ, after a search for lower electronic states, and HSE06's are on the r²SCAN+rVV10 structures. Optical permittivities and Born charges are by perturbation theory, on k-points that our DFT code refines. The ions' harmonic response, the stiffness and the Berry phases are by finite differences on a shifted 2×2×2 k-mesh.", "definitions": "Permittivities are relative and at fixed strain, stiffnesses are at fixed field, and piezoelectric constants are the proper ones. All are those of one domain, with no part from moving walls, hopping defects or a change of phase. Axis 3 is c, from a cation to the anion that it bonds along c, and the tensors are averaged about it. d33f = e33/C33 and e31f = e31 − e33·C13/C33 are a clamped film's, kt² = e33²/(e33² + ε₀·ε33·C33), and the sound speed is the longitudinal one at open circuit. Stiffnesses are the slopes of the stress in the strained state, and C13 is that of σ3. The effective polar frequency is that at which one vibration with all the Born charges' strength would give the ions' part of the permittivity. The shifts are means along axis 3, for a field or a strain along it, and linearity is tested only there. Coordinations are Hoppe's effective ones.", "known_errors": ["Mean errors of r²SCAN+rVV10 against measurements at room temperature, with marks that were set beforehand: undoped wurtzites' stiffness, 5% on 15 values (mark 10%); undoped wurtzites' piezoelectric constants, 17% on 6 values (mark 20%); undoped wurtzites' static permittivity, 8% on 5 values (mark 15%); d33 in wurtzite alloys other than AlScN, 57% on 4 values (mark 30%), which misses; their gain in d33, 37% on 6 changes with doping (mark 50%); wurtzites' optical permittivity, 12% on 11 values (mark 10%) and 37% on 5 changes with doping (mark 50%), which misses.", "For GaN alone, the sizes were off by these amounts: static permittivity +0 to +1% (2 values); stiffness −2 to +5% (5 values); optical permittivity +1% (1 value).", "Most alloys' measured values are films' or resonators', and laboratories differ by up to about half, so that error may not all be the method's. Strained films, GaN's piezoelectric constants and hosts other than AlN, GaN and ZnO weren't checked against measurements.", "Against denser k-meshes, in three alloys, the semilocal permittivities, stiffnesses and e33 moved by 0.2% at most, and the shears' e by under 2%.", "In 8 polar cells VASP, along our DFT code's patterns of shifts, differed on average by 12.6% in the ions' part of ε33, 1.2% in e33 and 0.3% in C33.", "In 12 nitride alloys, the standard deviation between two or three quasi-random arrangements was 0 to 8% in e33, 1 to 12% in d33f and 0 to 5% in ε33."], "phases": {"wurtzite": {"static_permittivity_33": {"r²SCAN+rVV10": 12.19, "r²SCAN": 12.3, "PBEsol": 12.94, "LDA": 12.46}, "static_permittivity_11": {"r²SCAN+rVV10": 10.68, "r²SCAN": 10.71, "PBEsol": 11.32, "LDA": 10.98}, "optical_permittivity_33": {"r²SCAN+rVV10": 6.0, "r²SCAN": 5.98, "PBEsol": 6.54, "LDA": 6.36}, "optical_permittivity_11": {"r²SCAN+rVV10": 5.7, "r²SCAN": 5.68, "PBEsol": 6.22, "LDA": 6.05}, "e33_C_per_m2": {"r²SCAN+rVV10": 0.66, "r²SCAN": 0.6, "PBEsol": 0.66, "LDA": 0.73}, "e31_C_per_m2": {"r²SCAN+rVV10": -0.65, "r²SCAN": -0.63, "PBEsol": -0.66, "LDA": -0.69}, "e15_C_per_m2": {"r²SCAN+rVV10": -0.51, "r²SCAN": -0.47, "PBEsol": -0.49, "LDA": -0.52}, "d33f_pm_per_V": {"r²SCAN+rVV10": 1.81, "r²SCAN": 1.66, "PBEsol": 1.92, "LDA": 1.99}, "e31f_C_per_m2": {"r²SCAN+rVV10": -0.86, "r²SCAN": -0.81, "PBEsol": -0.87, "LDA": -0.93}, "thickness_coupling_kt2_percent": {"r²SCAN+rVV10": 1.1, "r²SCAN": 0.9, "PBEsol": 1.1, "LDA": 1.3}, "C33_GPa": {"r²SCAN+rVV10": 365, "r²SCAN": 360, "PBEsol": 343, "LDA": 367}, "C11_GPa": {"r²SCAN+rVV10": 329, "r²SCAN": 327, "PBEsol": 310, "LDA": 328}, "C12_GPa": {"r²SCAN+rVV10": 158, "r²SCAN": 153, "PBEsol": 149, "LDA": 160}, "C13_GPa": {"r²SCAN+rVV10": 116, "r²SCAN": 112, "PBEsol": 111, "LDA": 121}, "C44_GPa": {"r²SCAN+rVV10": 74, "r²SCAN": 75, "PBEsol": 70, "LDA": 73}, "sound_speed_along_c_km_per_s": {"r²SCAN+rVV10": 7.61, "r²SCAN": 7.58, "PBEsol": 7.39, "LDA": 7.56}, "gap_eV": {"r²SCAN+rVV10": 1.95, "r²SCAN": 1.95, "PBEsol": 1.49, "LDA": 1.67, "HSE06": 2.87}, "lattice_constants_A": {"r²SCAN+rVV10": [3.183, 5.316], "r²SCAN": [3.191, 5.326], "PBEsol": [3.188, 5.322], "LDA": [3.158, 5.276]}, "what_explains_them_in_r²SCAN+rVV10": {"c_over_a": 1.67, "mean_u": 0.3728, "least_and_most_buckling_of_a_column_A": [0.48, 0.76], "volume_per_cation_site_A3": 23.33, "density_g_per_cm3": 6.371, "by_element": {"Ga": {"coordination": 4.0, "bond_A": 1.938, "bader_charge_e": 1.65, "born_charge_11_33_e": [2.64, 2.8], "shift_against_N_pm_per_MV_per_cm": 0.25, "shift_against_N_pm_per_percent_of_strain": 0.58}, "La": {"coordination": 4.0, "bond_A": 2.304, "bader_charge_e": 1.84, "born_charge_11_33_e": [3.92, 4.09], "shift_against_N_pm_per_MV_per_cm": 0.47, "shift_against_N_pm_per_percent_of_strain": 3.18}, "N": {"coordination": 3.8, "bond_A": 1.943, "bader_charge_e": -1.67, "born_charge_11_33_e": [-2.75, -2.91]}}, "mean_stress_in_the_plane_GPa": -7.9, "effective_polar_frequency_11_33_per_cm": [522, 495], "ions'_part_of_the_permittivity_33": {"linear": 6.19, "between fields of ±1 MV/cm": 6.19}, "with_the_ions_clamped": {"e33_C_per_m2": -1.01, "C33_GPa": 440}, "ions'_part_of_e33_C_per_m2": {"linear": 1.67, "between strains of ±0.5%": 1.67}}, "second_code": {"method": "VASP 6.6.1, in r²SCAN+rVV10 at 600 eV on a shifted 2×2×2 k-mesh, from its own forces, stresses and Berry phases at our DFT code's structure, with the ions free only along our DFT code's patterns of shifts", "no_result": "VASP's electrons didn't converge."}}}, "changes": {"from": "GaN with La on 8.33% of the cation sites, as a (0001) film at 0% biaxial strain", "the wurtzite phase's static permittivity along c": {"r²SCAN+rVV10": -0.24, "r²SCAN": -0.24, "PBEsol": -0.29, "LDA": -0.26, "methods_agree_on_the_sign": "yes"}, "the wurtzite phase's e33, in C/m²": {"r²SCAN+rVV10": -0.26, "r²SCAN": -0.26, "PBEsol": -0.27, "LDA": -0.26, "methods_agree_on_the_sign": "yes"}, "the wurtzite phase's d33 with its plane clamped, in pm/V": {"r²SCAN+rVV10": -0.92, "r²SCAN": -0.91, "PBEsol": -1.01, "LDA": -0.93, "methods_agree_on_the_sign": "yes"}, "the wurtzite phase's thickness coupling kt², in %": {"r²SCAN+rVV10": -1.1, "r²SCAN": -1.0, "PBEsol": -1.2, "LDA": -1.2, "methods_agree_on_the_sign": "yes"}, "the wurtzite phase's C33, in GPa": {"r²SCAN+rVV10": 28, "r²SCAN": 27, "PBEsol": 27, "LDA": 28, "methods_agree_on_the_sign": "yes"}}, "r²SCAN+rVV10_structure_of_the_wurtzite_phase": {"cell_A": [[9.55, 0.0, 0.0], [0.0, 11.028, 0.0], [0.0, 0.0, 10.631]], "fractional_positions": {"Ga": "0.9976 0.0033 0.9998; 0.1634 0.2512 0.9981; 0.0022 0.1682 0.2494; 0.1572 0.4161 0.2446; 0.9934 0.9990 0.4985; 0.1573 0.2523 0.4979; 0.9989 0.1671 0.7479; 0.1616 0.4179 0.7573; 0.9960 0.5014 0.9997; 0.1626 0.7499 0.0016; 0.0023 0.6681 0.2484; 0.1596 0.9166 0.2433; 0.9917 0.4982 0.5002; 0.1568 0.7551 0.4976; 0.0021 0.6639 0.7495; 0.1585 0.9138 0.7592; 0.3312 0.0008 0.0000; 0.5002 0.2455 0.0098; 0.3276 0.1740 0.2447; 0.5084 0.4074 0.2431; 0.5096 0.2445 0.4882; 0.3280 0.1586 0.7547; 0.3279 0.5043 0.0132; 0.4956 0.7528 0.9927; 0.3273 0.6806 0.2470; 0.5000 0.9229 0.2393; 0.5059 0.7548 0.5105; 0.3256 0.6722 0.7560; 0.5017 0.9162 0.7590; 0.6692 0.0020 0.9978; 0.8328 0.2496 0.9979; 0.6722 0.1627 0.2484; 0.8378 0.4096 0.2506; 0.6776 0.9944 0.4958; 0.8335 0.2480 0.4978; 0.6677 0.1545 0.7433; 0.8412 0.4146 0.7506; 0.6705 0.4989 0.0047; 0.8383 0.7542 0.9934; 0.8412 0.9221 0.2470; 0.6805 0.4961 0.5064; 0.8379 0.7505 0.5101; 0.6724 0.6698 0.7491; 0.8372 0.9175 0.7501", "La": "0.3389 0.0009 0.4997; 0.5043 0.4012 0.7624; 0.3319 0.5011 0.4852; 0.6643 0.6751 0.2583", "N": "0.0012 0.0074 0.1824; 0.1629 0.2531 0.1801; 0.9976 0.1626 0.4357; 0.1327 0.4061 0.4228; 0.0007 0.0020 0.6850; 0.1673 0.2508 0.6867; 0.9989 0.1679 0.9325; 0.1642 0.4182 0.9428; 0.9953 0.5030 0.1832; 0.1618 0.7508 0.1834; 0.9965 0.6627 0.4361; 0.1396 0.9108 0.4233; 0.0016 0.4983 0.6856; 0.1621 0.7533 0.6847; 0.0006 0.6653 0.9328; 0.1620 0.9165 0.9434; 0.3282 0.0056 0.1902; 0.5027 0.2404 0.1895; 0.3295 0.1996 0.4225; 0.5352 0.4053 0.4277; 0.3276 0.9914 0.7181; 0.4956 0.2097 0.6661; 0.3327 0.1701 0.9394; 0.4949 0.4171 0.9768; 0.3328 0.5040 0.2042; 0.4741 0.7663 0.1684; 0.3346 0.7051 0.4285; 0.5338 0.9031 0.4184; 0.3154 0.5102 0.7030; 0.4975 0.7507 0.6956; 0.3286 0.6679 0.9397; 0.5020 0.9210 0.9403; 0.6717 0.9996 0.1811; 0.8365 0.2460 0.1837; 0.6743 0.1581 0.4320; 0.8353 0.4121 0.4350; 0.6691 0.9900 0.6829; 0.8302 0.2482 0.6843; 0.6646 0.1689 0.9313; 0.8329 0.4150 0.9343; 0.6748 0.4801 0.1817; 0.8590 0.7651 0.1727; 0.6693 0.6643 0.4745; 0.8370 0.9106 0.4335; 0.6906 0.5078 0.6862; 0.8404 0.7531 0.6930; 0.6670 0.6671 0.9395; 0.8339 0.9207 0.9328"}}, "run_times": ["one phase's search with PET-MAD, and its r²SCAN+rVV10 relaxations in our DFT code (96 atoms): 190 s on 4 vCPUs (AMD EPYC).", "one phase's search with PET-MAD, and its r²SCAN+rVV10 relaxations in our DFT code (96 atoms): 157 s on 8 vCPUs (AMD EPYC).", "one phase's r²SCAN+rVV10 relaxations in our DFT code as a clamped film, with starts and steps from PET-MAD (96 atoms): 191 s on 8 vCPUs (AMD EPYC).", "r²SCAN+rVV10 relaxations and responses to fields and strains, for 1 phase, in our DFT code (96 atoms): 113 s on one H200.", "the phases relaxed again in r²SCAN, in our DFT code, with steps from PET-MAD (96 atoms): 78 s on 8 vCPUs (AMD EPYC).", "r²SCAN relaxations and responses to fields and strains, for 1 phase, in our DFT code (96 atoms): 89 s on one H200.", "the phases relaxed again in PBEsol, in our DFT code, with steps from PET-MAD (96 atoms): 80 s on 8 vCPUs (AMD EPYC).", "PBEsol relaxations and responses to fields and strains, for 1 phase, in our DFT code (96 atoms): 69 s on one H200.", "the phases relaxed again in LDA, in our DFT code, with steps from PET-MAD (96 atoms): 71 s on 8 vCPUs (AMD EPYC).", "LDA relaxations and responses to fields and strains, for 1 phase, in our DFT code (96 atoms): 63 s on one H200.", "HSE06 single points in our DFT code, with a search for lower electronic states (96 atoms): 11 s on one H200."]}